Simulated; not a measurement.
{"formula": "SrCaMgSbAs", "space_group": "Cmc2_1", "property": "point defect", "of": {"defect": "Li on Sr's site"}, "method": {"name": "HSE06 supercell at one k-point, with the atoms held where r²SCAN+rVV10 left them after a search in PBEsol, and corrected for its size", "program": "VASP 6.6.1, with our DFT code for the band gap and the permittivities, and pydefect 0.10.1 for the correction"}, "notes": ["Charges from +1 to −1 were calculated, in a supercell of 50 atoms whose images lie 11.7 Å apart. There, at one mean-value k-point, away from Γ, VASP relaxed eight defect structures with PBEsol, and then, with r²SCAN+rVV10, the best at each charge that the defect held. A relaxation stops, often at its first step in the second functional, once it is predicted to gain under 4 meV more in the first or 8 meV in the second, and that gain is counted. One that runs out of steps may have up to 50 meV left. The size correction (after Kumagai and Oba) uses a static permittivity of 13.5 to 15.1 by axis.", "Only the nearest neighbours are listed, so longer bonds may be left out.", "A shallow level's depth isn't the hybrid's own, since the model takes its mass and permittivity from the study in r²SCAN.", "The remaining notes are on the crystal's structure and ground state.", "The gap in r²SCAN+rVV10 is typically 20 to 30% too narrow, by our tests.", "With spin–orbit coupling a gap in r²SCAN+rVV10 is usually too narrow, so it needn't be nearer the real one than the gap without."], "caution": "Some of these results are doubtful; see the notes after them.", "values": {"host_band_gap_eV": 1.56, "stable_charges": [0, -1], "transition_levels": [{"charges": "0/-1", "above_valence_band_eV": 0.05, "below_conduction_band_eV": 1.51, "kind": "shallow acceptor"}]}, "structure": {"cell": {"a": 4.494, "b": 17.094, "c": 7.605}, "sites": [["Sr", "4a", 0, 0.2106, 0], ["Ca", "4a", 0, 0.0344, 0.3557], ["Mg", "4a", 0, 0.4036, 0.1879], ["Sb", "4a", 0, 0.4348, 0.5639], ["As", "4a", 0, 0.1676, 0.5975]], "relaxed_in": "r²SCAN+rVV10", "starting_structure": "a calculated one from the Open Quantum Materials Database"}, "ground_state": {"method": "r²SCAN+rVV10", "program": "our DFT code", "energy_above_hull_meV_per_atom": 0, "magnetic_order": "none"}, "notes_on_the_results": {"notes": ["VASP then ran HSE06 on two of the defect's structures and on the perfect cell, with the atoms held. Those are the states that were stable in r²SCAN or might become so, and the hybrid hasn't tested any other charge. The valence-band top is the perfect cell's highest level, moved by r²SCAN's step from its k-point to the true top, and the gap of 1.6 eV is HSE06's by our DFT code. These values leave out spin–orbit coupling, which narrows the ground state's gap by 0.14 eV.", "As the Fermi level rises through the gap, the defect's charge goes from 0 to −1. (0/−1) is shallow: no deeper state of its hole was found, and a hydrogen-like model with a calculated band mass of 0.78 free-electron masses binds it by roughly 0.052 eV. No positive state was found to be stable in the gap.", "Counting from the valence-band top, the study from r²SCAN+rVV10's energies, in the same gap, has (0/−1) shallow, about 0.052 eV from the valence-band top by a hydrogen-like model.", "At a charge of −1, it has 3 As at 2.80 to 3.19 Å, 2 Sb at 3.43 Å and 3 Mg at 3.57 to 3.61 Å, where Sr had 3 As at 3.15 Å, 2 Sb at 3.39 Å and 3 Mg at 3.59 to 3.81 Å, and lies 0.3 Å off the site.", "In HSE06 some of the charge is in a band at a charge of 0, so that state is left out.", "These further numbers aren't settled. A state at a charge of 0 isn't counted, since some of the charge is in a band. If it is counted, then by HSE06's own states, at 0 and −1, (0/−1) lies 0.14 eV above the valence-band top. The energy of so spread a hole depends on the cell. At its one k-point, the perfect crystal's highest filled level lies 0.11 eV below the valence-band top, and the hole gains up to 0.09 eV by exchange with itself."], "on_the_method": {"known_error": "Only two deep acceptors' levels were checked, which were 0.06 and 0.13 eV deeper than measured."}}, "run_times": {"this_property": ["Our DFT code, r²SCAN single point, 2 runs (10 atoms): 16 s (45 k-points) and 40 s (160 k-points) on 4 vCPUs (Intel Xeon).", "Our DFT code, r²SCAN single point with band energies, 2 runs (10 atoms, 45 k-points): 20 s (bands at 8 k-points) and 54 s (bands at 62 k-points) on 4 vCPUs (Intel Xeon).", "Our DFT code, HSE06 single point with band energies (10 atoms, 48 k-points, bands at 1 k-point): 2.4 min on 16 vCPUs (Intel Xeon).", "Our DFT code, r²SCAN single point with band energies (10 atoms, 80 k-points, bands at 4 k-points): 21 s on 4 vCPUs (Intel Xeon).", "Our DFT code, r²SCAN DFPT Γ-point phonons, permittivity and Born charges with their ground state (10 atoms, 80 k-points, further k-points of its own for the field's response): 56 s on 16 vCPUs (AMD EPYC).", "pydefect, finite-size charge corrections, 8 runs: 2 to 3 s each on 4 vCPUs, summing to 17 s.", "Its runs, timed or not, include those on the perfect crystal, and the semilocal search for the defect's structures."]}}